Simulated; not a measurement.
{"material": "ZrAg on α-Ga₂O₃(0001)", "family": "contacts to zinc oxide and gallium oxide", "design": {"semiconductor": "alpha-Ga2O3", "face": "(0001)", "contact": "ZrAg"}, "name": "ZrAg on α-Ga₂O₃(0001)", "semiconductor": "alpha-Ga2O3", "semiconductor_face": "(0001)", "contact": "ZrAg", "contact_structure": "relaxed from COD 1509569", "contact_space_group": "P4/nmm", "spin": "none, so any magnetic order is left out", "terminating_element": null, "segregated_element": null, "method": "Periodic cells of alternating semiconductor and contact, each with two interfaces and its own orientation of the contact, which takes the strain. The learned potential PET-MAD chose each cell's endings and arrangement. Our DFT code then relaxed all but the semiconductor's middle in r²SCAN (PAW, 480 eV). A barrier joins r²SCAN's Fermi level to the bulk's HSE06 band edges through the electrostatic potential in that middle, with spin–orbit coupling in the valence edge. It and the interface energy are means of the cell's two interfaces. The interface energy is against the bulk semiconductor and the strained contact, whose strain energy is the learned potential's, at the chemical potentials given, which are in the middle of any range that is left free, and against the pure element for any added atoms. That with no reservoir has each cell at the potentials that favour it least, of those that the two crystals allow. A relaxation has settled once its forces are under 0.12 eV/Å and the next step promises under 0.03 eV, or once they are under 0.35 eV/Å and two steps have gained under 0.03 eV.", "check_against_measurements": {"summary": "This method failed its comparison with measurements on such contacts. Against published electron barriers of 28 contacts on ZnO and β-Ga₂O₃, it was 0.57 eV off (root mean square), and 0.28 eV too low on average. The difference between two contacts was 0.75 eV off, which is worse than the 0.25 eV of predicting none, as it makes barriers vary with the metal far more than measured ones do. Compounds and interface energies are unchecked. That comparison came before the search was made to favour stoichiometric faces, and a rerun of most of its cases was still worse than predicting none. The calculated gaps of ZnO and β-Ga₂O₃ are only 2.50 and 4.19 eV, against a measured 3.35 (as quoted in Allen's thesis, University of Canterbury, 2008) and 4.88 (as quoted by Mock et al., Physical Review B 96, 245205, 2017), so hole barriers are probably too low. So these values are this method's, and aren't known to be a real contact's.", "properties": {}}, "notes": ["every interface is clean and at 0 K; the search lets the outer 3 to 4 Å of each crystal mix, which for a reactive metal can take up most or all of the contact, as that may be only 11 Å thick", "the search is short and can miss the lowest arrangement, and the barriers have no image lowering or band bending", "the k-mesh is shifted to leave out the zone's centre, so states at a band's very edge aren't sampled; a negative barrier means that the Fermi level lies in the band, and its size is rough", "VASP supplied the band edges' small steps from the k-mesh to the true extrema, and the spin–orbit shift", "in choosing the cells, any more or less O than a stoichiometric face has was priced at whichever end of the semiconductor's range of chemical potentials favours it least"], "caution": "Some of these results are doubtful; see the notes after them.", "electron_barrier_eV": -0.19, "hole_barrier_eV": 4.82, "hse06_band_gap_eV": 4.62, "interface_energy_J_per_m2": -4.21, "interface_energy_with_no_reservoir_J_per_m2": -1.41, "values_are": "means over the cells", "cells_without_a_result": 0, "barrier_standard_error_eV": 0.31, "barrier_standard_error_is": "from the difference between a cell's two interfaces", "chemical_potentials_against_the_elements_eV": {"Ga": -2.59, "O": -1.72, "Zr": -0.13, "Ag": -0.13}, "cells": [{"contact_face": "(001)", "contact_strains_percent": [5.3, 1.4], "area_angstrom2": 64.5, "formula": "Ag30Ga52O91Zr31", "electron_barrier_eV": -0.19, "hole_barrier_eV": 4.82, "interface_energy_J_per_m2": -4.21, "rough_electron_barriers_at_the_semiconductors_upper_and_lower_faces_from_the_field_in_its_middle_eV": [-0.5, 0.11], "depth_of_the_deepest_atom_whose_bonding_differs_from_the_bulks_angstrom": 3.7, "k_mesh": [6, 2, 1], "largest_force_eV_per_angstrom": 0.071, "relaxation_settled": true, "thickest_mixed_layer_angstrom": 1.3, "contact_atoms": 61, "contact_atoms_over_3.6_angstrom_from_the_semiconductors": 40, "structure_from_the_learned_potential": {"lattice_angstrom": [[4.984, 0.0, 0.0], [-2.492, 12.95, 0.0], [-1.893, -2.104, 40.712]], "species": ["Ag", "Ag", "Ag", "Ag", "Ag", "Ag", "Ag", "Ag", "Ag", "Ag", "Zr", "Zr", "Zr", "Zr", "Zr", "O", "O", "O", "O", "O", "O", "O", "O", "O", "Zr", "Ga", "Ga", "Ga", "Ga", "Ga", "O", "O", "O", "O", "O", "O", "O", "O", "O", "Ga", "Ga", "Ga", "Ga", "Ga", "Ga", "O", "O", "O", "O", "O", "O", "O", "O", "O", "Ga", "Ga", "Ga", "Ga", "Ga", "Ga", "O", "O", "O", "O", "O", "O", "O", "O", "O", "Ga", "Ga", "Ga", "Ga", "Ga", "Ga", "O", "O", "O", "O", "O", "O", "O", "O", "O", "Ga", "Ga", "Ga", "Ga", "Ga", "Ga", "O", "O", "O", "O", "O", "O", "O", "O", "O", "Ga", "Ga", "Ga", "Ga", "Ga", "Ga", "O", "O", "O", "O", "O", "O", "O", "O", "O", "Ga", "Ga", "Ga", "Ga", "Ga", "Ga", "O", "O", "O", "O", "O", "O", "O", "O", "O", "Ga", "Ga", "Ga", "Ga", "Ga", "Ga", "O", "O", "O", "O", "O", "O", "O", "O", "O", "Ga", "Ga", "Ga", "Ga", "Ga", "Zr", "O", "O", "O", "O", "O", "O", "O", "O", "O", "Zr", "O", "Zr", "Zr", "Zr", "Ag", "Ag", "Ag", "Ag", "Ag", "Ag", "Ag", "Ag", "Ag", "Ag", "Zr", "Zr", "Zr", "Zr", "Zr", "Zr", "Zr", "Zr", "Zr", "Zr", "Ag", "Ag", "Ag", "Ag", "Ag", "Ag", "Ag", "Ag", "Ag", "Ag", "Zr", "Zr", "Zr", "Zr", "Zr", "Zr", "Zr", "Zr", "Zr", "Zr"], "cartesian_positions_angstrom": [[-0.101, 3.823, -15.96], [2.077, 6.484, -15.874], [2.122, 11.541, -15.857], [2.404, 1.382, -15.789], [-0.226, 9.043, -15.716], [-0.032, 1.016, -14.453], [-0.42, 11.669, -14.473], [-0.472, 6.437, -14.46], [2.48, 4.028, -14.456], [2.272, 9.068, -14.363], [-0.012, 3.542, -13.115], [1.995, 6.581, -12.883], [2.078, 11.606, -12.765], [2.476, 1.255, -12.714], [-0.292, 9.021, -12.367], [0.737, 4.91, -11.722], [0.796, 12.776, -11.613], [3.756, 2.677, -11.578], [1.169, 2.372, -11.553], [0.986, 10.265, -11.385], [-1.454, 11.145, -11.434], [0.765, 7.423, -11.365], [3.147, 5.91, -11.244], [3.187, 8.445, -11.166], [2.396, 3.971, -10.848], [-0.098, 5.967, -10.392], [2.503, 10.027, -10.222], [-0.0, 11.69, -10.049], [-0.027, 2.536, -9.887], [2.463, 7.243, -9.81], [4.039, 4.265, -9.407], [1.683, 2.961, -9.128], [1.508, 5.693, -9.168], [1.638, 0.11, -9.097], [1.671, 11.373, -9.072], [-0.955, 10.107, -9.012], [4.02, 1.302, -9.011], [1.704, 8.728, -8.949], [-0.78, 7.033, -8.937], [-0.022, 8.717, -8.122], [2.504, 12.871, -8.167], [2.457, 4.301, -7.982], [2.499, 1.338, -7.788], [-0.017, 5.848, -7.453], [2.488, 10.078, -7.478], [3.219, 2.976, -6.815], [3.218, 5.631, -6.791], [0.89, 4.344, -6.81], [0.798, 1.327, -6.828], [0.793, 7.356, -6.762], [0.984, 12.932, -6.783], [-1.508, 8.617, -6.755], [0.75, 9.95, -6.731], [-1.733, 11.63, -6.744], [2.49, 7.208, -5.865], [0.007, 11.549, -5.891], [-0.012, 2.824, -5.955], [2.503, 4.28, -5.214], [0.001, 8.661, -5.272], [4.979, 0.004, -5.325], [-0.736, 4.195, -4.533], [1.73, 5.872, -4.532], [-0.967, 7.179, -4.535], [1.742, 8.498, -4.506], [-0.77, 10.206, -4.508], [1.515, 11.508, -4.509], [-0.762, 12.834, -4.516], [4.22, 1.581, -4.536], [1.501, 2.866, -4.523], [0.0, 5.755, -3.657], [2.492, 10.072, -3.657], [2.492, 1.439, -3.657], [2.492, 7.194, -3.064], [0.0, 11.511, -3.064], [0.0, 2.878, -3.064], [3.249, 8.761, -2.24], [0.757, 7.066, -2.24], [3.471, 5.755, -2.24], [3.249, 0.128, -2.24], [-1.736, 11.382, -2.24], [0.979, 10.072, -2.24], [0.757, 4.445, -2.24], [3.249, 2.75, -2.24], [0.979, 1.439, -2.24], [0.0, 8.633, -1.417], [0.0, 0.0, -1.417], [2.492, 4.316, -1.417], [0.0, 5.755, -0.823], [2.492, 10.072, -0.823], [2.492, 1.439, -0.823], [1.736, 5.627, 0.0], [-0.757, 7.322, 0.0], [1.513, 8.633, 0.0], [-0.757, 9.944, 0.0], [1.736, 11.639, 0.0], [-0.979, 12.95, 0.0], [4.228, 1.311, 0.0], [1.736, 3.006, 0.0], [4.005, 4.316, 0.0], [2.492, 7.194, 0.823], [0.0, 11.511, 0.823], [0.0, 2.878, 0.823], [0.0, 8.633, 1.417], [2.492, 12.95, 1.417], [2.492, 4.316, 1.417], [0.757, 10.2, 2.24], [3.249, 8.505, 2.24], [0.979, 7.194, 2.24], [0.757, 1.567, 2.24], [0.757, 12.821, 2.24], [-1.513, 11.511, 2.24], [3.249, 5.884, 2.24], [0.757, 4.188, 2.24], [3.471, 2.878, 2.24], [2.492, 10.072, 3.064], [2.492, 1.439, 3.064], [0.0, 5.755, 3.064], [2.492, 7.194, 3.657], [0.0, 11.511, 3.657], [0.0, 2.878, 3.657], [-0.774, 7.056, 4.536], [1.744, 8.77, 4.491], [-0.973, 10.076, 4.529], [1.725, 11.395, 4.524], [1.775, 0.11, 4.549], [4.02, 1.442, 4.573], [1.718, 2.737, 4.558], [-0.772, 4.429, 4.588], [1.53, 5.787, 4.549], [0.012, 8.605, 5.248], [2.52, 12.942, 5.272], [2.478, 4.341, 5.41], [2.491, 10.03, 5.85], [2.501, 1.444, 5.91], [0.008, 5.816, 5.953], [1.029, 4.398, 6.738], [0.756, 9.982, 6.668], [-1.815, 11.653, 6.72], [0.759, 1.248, 6.783], [0.768, 7.392, 6.782], [3.192, 2.989, 6.827], [-1.579, 8.676, 6.822], [3.421, 0.018, 6.914], [3.407, 5.679, 7.036], [0.049, 2.909, 7.114], [-0.081, 11.489, 7.329], [2.457, 7.198, 7.771], [-0.012, 8.814, 8.012], [2.451, 12.795, 8.206], [2.994, 4.313, 8.871], [-0.199, 3.135, 8.925], [-0.583, 10.549, 8.953], [1.712, 5.927, 9.1], [1.452, 8.442, 9.124], [1.847, 11.205, 9.141], [1.456, 0.251, 9.295], [-1.104, 7.897, 9.272], [3.989, 0.7, 9.662], [2.184, 2.992, 10.048], [2.812, 9.653, 10.082], [-0.853, 5.325, 10.187], [0.374, 6.842, 10.312], [0.367, 12.091, 10.316], [0.556, 1.869, 10.347], [0.372, 9.594, 12.023], [2.792, 6.777, 12.124], [-2.069, 11.96, 12.115], [2.997, 1.946, 12.148], [0.149, 4.336, 12.208], [2.865, 9.394, 13.295], [0.464, 1.706, 13.381], [0.322, 6.976, 13.386], [0.416, 12.218, 13.363], [2.705, 4.355, 13.589], [-2.097, 12.083, 14.997], [0.359, 9.543, 14.98], [0.284, 4.332, 15.055], [2.894, 1.736, 15.032], [2.826, 6.944, 15.021], [2.849, 9.519, 16.855], [0.331, 6.952, 16.867], [0.387, 1.727, 16.868], [0.393, 12.102, 16.862], [2.802, 4.345, 16.9], [-2.092, 12.1, 18.417], [0.348, 9.529, 18.419], [0.307, 4.342, 18.421], [2.887, 1.747, 18.414], [2.82, 6.945, 18.427], [2.832, 9.521, 19.872], [0.325, 6.938, 19.876], [0.402, 1.752, 19.864], [0.405, 12.105, 19.87], [2.799, 4.356, 19.876], [-2.086, 12.102, 21.412], [0.335, 9.509, 21.422], [0.31, 4.354, 21.407], [2.895, 1.753, 21.39], [2.816, 6.941, 21.44], [2.8, 9.537, 23.314], [0.331, 6.916, 23.31], [0.433, 1.76, 23.253], [0.428, 12.1, 23.278], [2.77, 4.35, 23.286]]}, "structure_relaxed_in_r2scan": {"lattice_angstrom": [[4.984, 0.0, 0.0], [-2.492, 12.95, 0.0], [-1.896, -2.068, 40.648]], "species": ["Ag", "Ag", "Ag", "Ag", "Ag", "Ag", "Ag", "Ag", "Ag", "Ag", "Zr", "Zr", "Zr", "Zr", "Zr", "O", "O", "O", "O", "O", "O", "O", "O", "O", "Zr", "Ga", "Ga", "Ga", "Ga", "Ga", "O", "O", "O", "O", "O", "O", "O", "O", "O", "Ga", "Ga", "Ga", "Ga", "Ga", "Ga", "O", "O", "O", "O", "O", "O", "O", "O", "O", "Ga", "Ga", "Ga", "Ga", "Ga", "Ga", "O", "O", "O", "O", "O", "O", "O", "O", "O", "Ga", "Ga", "Ga", "Ga", "Ga", "Ga", "O", "O", "O", "O", "O", "O", "O", "O", "O", "Ga", "Ga", "Ga", "Ga", "Ga", "Ga", "O", "O", "O", "O", "O", "O", "O", "O", "O", "Ga", "Ga", "Ga", "Ga", "Ga", "Ga", "O", "O", "O", "O", "O", "O", "O", "O", "O", "Ga", "Ga", "Ga", "Ga", "Ga", "Ga", "O", "O", "O", "O", "O", "O", "O", "O", "O", "Ga", "Ga", "Ga", "Ga", "Ga", "Ga", "O", "O", "O", "O", "O", "O", "O", "O", "O", "Ga", "Ga", "Ga", "Ga", "Ga", "Zr", "O", "O", "O", "O", "O", "O", "O", "O", "O", "Zr", "O", "Zr", "Zr", "Zr", "Ag", "Ag", "Ag", "Ag", "Ag", "Ag", "Ag", "Ag", "Ag", "Ag", "Zr", "Zr", "Zr", "Zr", "Zr", "Zr", "Zr", "Zr", "Zr", "Zr", "Ag", "Ag", "Ag", "Ag", "Ag", "Ag", "Ag", "Ag", "Ag", "Ag", "Zr", "Zr", "Zr", "Zr", "Zr", "Zr", "Zr", "Zr", "Zr", "Zr"], "cartesian_positions_angstrom": [[-0.118, 3.801, -15.955], [2.101, 6.434, -15.9], [2.156, 11.528, -15.866], [2.394, 1.312, -15.802], [-0.232, 8.996, -15.742], [-0.038, 1.01, -14.411], [-0.38, 11.58, -14.41], [-0.484, 6.414, -14.398], [2.464, 3.945, -14.428], [2.25, 9.042, -14.293], [-0.024, 3.521, -13.092], [1.944, 6.501, -12.927], [2.07, 11.609, -12.774], [2.485, 1.245, -12.696], [-0.249, 9.029, -12.379], [0.696, 4.905, -11.649], [0.842, 12.822, -11.539], [3.772, 2.689, -11.491], [1.175, 2.388, -11.537], [0.97, 10.298, -11.32], [-1.465, 11.22, -11.353], [0.855, 7.44, -11.286], [3.122, 5.939, -11.19], [3.307, 8.518, -11.044], [2.393, 3.995, -10.846], [-0.125, 6.035, -10.404], [2.519, 10.064, -10.212], [0.013, 11.725, -10.089], [-0.043, 2.546, -9.9], [2.406, 7.285, -9.871], [4.008, 4.281, -9.322], [1.659, 2.958, -9.098], [1.469, 5.724, -9.079], [1.656, 0.1, -9.037], [1.655, 11.384, -9.014], [-0.999, 10.134, -8.903], [4.044, 1.335, -8.929], [1.69, 8.748, -8.904], [-0.807, 7.045, -8.904], [-0.045, 8.713, -8.137], [2.503, 12.867, -8.163], [2.471, 4.314, -7.996], [2.49, 1.351, -7.791], [0.009, 5.839, -7.522], [2.482, 10.075, -7.496], [3.212, 2.987, -6.772], [3.249, 5.618, -6.753], [0.912, 4.35, -6.761], [0.808, 1.323, -6.766], [0.774, 7.338, -6.711], [0.976, 12.948, -6.735], [-1.512, 8.627, -6.7], [0.752, 9.947, -6.689], [-1.755, 11.631, -6.688], [2.494, 7.198, -5.881], [0.003, 11.545, -5.905], [-0.013, 2.835, -5.962], [2.501, 4.283, -5.248], [0.001, 8.653, -5.29], [4.979, 0.007, -5.332], [-0.749, 4.188, -4.492], [1.741, 5.87, -4.494], [-0.976, 7.186, -4.491], [1.736, 8.494, -4.471], [-0.761, 10.201, -4.47], [1.51, 11.516, -4.471], [-0.766, 12.826, -4.477], [4.227, 1.58, -4.501], [1.504, 2.876, -4.485], [0.0, 5.755, -3.657], [2.492, 10.072, -3.657], [2.492, 1.439, -3.657], [2.492, 7.194, -3.064], [0.0, 11.511, -3.064], [0.0, 2.878, -3.064], [3.249, 8.761, -2.24], [0.757, 7.066, -2.24], [3.471, 5.755, -2.24], [3.249, 0.128, -2.24], [-1.736, 11.382, -2.24], [0.979, 10.072, -2.24], [0.757, 4.445, -2.24], [3.249, 2.75, -2.24], [0.979, 1.439, -2.24], [0.0, 8.633, -1.417], [0.0, 0.0, -1.417], [2.492, 4.316, -1.417], [0.0, 5.755, -0.823], [2.492, 10.072, -0.823], [2.492, 1.439, -0.823], [1.736, 5.627, 0.0], [-0.757, 7.322, 0.0], [1.513, 8.633, 0.0], [-0.757, 9.944, 0.0], [1.736, 11.639, 0.0], [-0.979, 12.95, 0.0], [4.228, 1.311, 0.0], [1.736, 3.006, 0.0], [4.005, 4.316, 0.0], [2.492, 7.194, 0.823], [0.0, 11.511, 0.823], [0.0, 2.878, 0.823], [0.0, 8.633, 1.417], [2.492, 12.95, 1.417], [2.492, 4.316, 1.417], [0.757, 10.2, 2.24], [3.249, 8.505, 2.24], [0.979, 7.194, 2.24], [0.757, 1.567, 2.24], [0.757, 12.821, 2.24], [-1.513, 11.511, 2.24], [3.249, 5.884, 2.24], [0.757, 4.188, 2.24], [3.471, 2.878, 2.24], [2.492, 10.072, 3.064], [2.492, 1.439, 3.064], [0.0, 5.755, 3.064], [2.492, 7.194, 3.657], [0.0, 11.511, 3.657], [0.0, 2.878, 3.657], [-0.766, 7.059, 4.493], [1.735, 8.769, 4.462], [-0.976, 10.066, 4.487], [1.731, 11.394, 4.485], [1.759, 0.113, 4.511], [4.015, 1.43, 4.53], [1.731, 2.737, 4.513], [-0.784, 4.438, 4.525], [1.53, 5.78, 4.509], [0.006, 8.597, 5.271], [2.51, 12.941, 5.291], [2.487, 4.35, 5.436], [2.497, 10.023, 5.85], [2.498, 1.441, 5.907], [0.002, 5.813, 5.949], [0.993, 4.372, 6.671], [0.757, 9.976, 6.632], [-1.801, 11.648, 6.688], [0.763, 1.248, 6.755], [0.77, 7.376, 6.744], [3.201, 2.981, 6.783], [-1.549, 8.659, 6.764], [3.436, -0.005, 6.857], [3.371, 5.658, 6.962], [0.046, 2.895, 7.141], [-0.069, 11.484, 7.333], [2.461, 7.179, 7.781], [-0.008, 8.827, 8.026], [2.472, 12.746, 8.234], [3.011, 4.301, 8.932], [-0.182, 3.136, 8.928], [-0.595, 10.539, 8.892], [1.716, 5.898, 9.09], [1.495, 8.409, 9.045], [1.852, 11.172, 9.141], [1.484, 0.22, 9.311], [-1.094, 7.845, 9.219], [3.998, 0.694, 9.615], [2.187, 2.952, 10.04], [2.82, 9.603, 10.134], [-0.845, 5.32, 10.223], [0.397, 6.851, 10.33], [0.398, 12.055, 10.354], [0.539, 1.832, 10.372], [0.357, 9.514, 11.954], [2.823, 6.95, 12.12], [-2.077, 12.013, 12.107], [2.978, 1.957, 12.16], [0.169, 4.319, 12.19], [2.852, 9.48, 13.377], [0.447, 1.721, 13.438], [0.343, 6.93, 13.449], [0.406, 12.207, 13.41], [2.706, 4.426, 13.551], [-2.107, 12.1, 15.033], [0.36, 9.554, 15.021], [0.292, 4.34, 15.056], [2.885, 1.754, 15.042], [2.84, 6.989, 15.037], [2.85, 9.538, 16.879], [0.344, 6.965, 16.864], [0.381, 1.737, 16.869], [0.385, 12.118, 16.872], [2.803, 4.366, 16.876], [-2.1, 12.111, 18.4], [0.35, 9.539, 18.411], [0.308, 4.348, 18.391], [2.88, 1.761, 18.387], [2.834, 6.953, 18.402], [2.832, 9.526, 19.88], [0.339, 6.942, 19.869], [0.394, 1.76, 19.866], [0.403, 12.111, 19.87], [2.798, 4.353, 19.867], [-2.085, 12.109, 21.392], [0.337, 9.513, 21.41], [0.307, 4.364, 21.391], [2.89, 1.757, 21.379], [2.826, 6.938, 21.416], [2.813, 9.534, 23.26], [0.336, 6.926, 23.261], [0.425, 1.755, 23.211], [0.426, 12.112, 23.226], [2.772, 4.352, 23.239]]}}], "notes_on_the_results": {"notes": ["in cell 1 one or more of the contact's atoms have at least four O neighbours, as in their oxide, which the mixed layer's thickness can miss; the barrier is that of this reacted interface", "in cell 1 the two interfaces together hold much more O than the semiconductor's formula gives, as the search could add and remove atoms; a real contact with less O to draw on could have another barrier", "at electron barriers under 0.27 eV the Fermi level is inside r²SCAN's own conduction band, whose electrons may hold the barrier up", "a negative interface energy may mean that the two crystals gain by reacting, or may come from where a free chemical potential was put in its range. The barrier is that of the arrangements found, and another search could give a different one", "the search could add or remove atoms at the chemical potentials given, as if from a reservoir, and the interface energy includes what that gained; had the two crystals been their only source, with pure elements left over, the same cells would give −1.41 J/m², or less if those elements reacted in turn"]}, "run_times": ["structure search with the learned potential PET-MAD (204 atoms): 844 s on 16 vCPUs (AMD EPYC).", "r²SCAN relaxation in our DFT code (204 atoms): 480 s on 16 vCPUs (Intel Xeon).", "r²SCAN single point in our DFT code (204 atoms): 1,641 s on 16 vCPUs (Intel Xeon)."]}